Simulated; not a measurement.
{"formula": "Zr2ON2", "space_group": "P1", "property": "vacancy", "of": {"defect": "O vacancy", "site": ["O", "1a", 0.9924, 0.5461, 0.7497], "charge": 0}, "method": {"name": "r²SCAN supercell, relaxed in a fixed cell", "program": "dft", "known_error": "In 25 pure metals the vacancy's energy was 0.3 eV from the measured one on average and up to 1.1 eV off, and O's in twelve oxides 0.8 eV and up to 1.9; no alloy or metallic compound was checked, and of magnetic compounds only two oxides, whose O vacancies were 0.3 and 0.9 eV too high."}, "notes": ["It is in a supercell of 80 atoms that repeats every 10.1 Å.", "In the compound the chemical potential of O is at most its element's, and wherever it is lower, the vacancy costs less by as much.", "Only the neutral defect was calculated, though in a crystal with a gap a charged one may cost less.", "An element's sites are numbered in the order in which the structure lists them.", "The remaining notes are on the crystal's structure and ground state.", "The gap in r²SCAN is typically 20 to 30% too narrow, by our tests."], "structure": {"cell": {"a": 8.772, "b": 8.777, "c": 8.796, "alpha": 109.43, "beta": 109.42, "gamma": 109.43}, "sites": [["Zr", "1a", 0, 0, 0], ["Zr", "1a", 0.0034, 0.5009, 0.4927], ["Zr", "1a", 0.0417, 0.7843, 0.3204], ["Zr", "1a", 0.2204, 0.7494, 0.0427], ["Zr", "1a", 0.2468, 0.0384, 0.7793], ["Zr", "1a", 0.255, 0.5306, 0.274], ["Zr", "1a", 0.2833, 0.3145, 0.5337], ["Zr", "1a", 0.4686, 0.2919, 0.2493], ["Zr", "1a", 0.5011, 0.0689, 0.5691], ["Zr", "1a", 0.5083, 0.5642, 0.0707], ["Zr", "1a", 0.5472, 0.7828, 0.8189], ["Zr", "1a", 0.7258, 0.2554, 0.0321], ["Zr", "1a", 0.7561, 0.5425, 0.7958], ["Zr", "1a", 0.7682, 0.0334, 0.2855], ["Zr", "1a", 0.7939, 0.8163, 0.5347], ["Zr", "1a", 0.9738, 0.2852, 0.7532], ["O", "1a", 0.2691, 0.9977, 0.0209], ["O", "1a", 0.2881, 0.5862, 0.5601], ["O", "1a", 0.4779, 0.9811, 0.7651], ["O", "1a", 0.4828, 0.814, 0.0487], ["O", "1a", 0.5336, 0.2929, 0.51], ["O", "1a", 0.7093, 0.0237, 0.5082], ["O", "1a", 0.7205, 0.2746, 0.3046], ["O", "1a", 0.9924, 0.5461, 0.7497], ["N", "1a", 0.0186, 0.7618, 0.5628], ["N", "1a", 0.0258, 0.2645, 0.5219], ["N", "1a", 0.0286, 0.0806, 0.7959], ["N", "1a", 0.2144, 0.2612, 0.255], ["N", "1a", 0.222, 0.4937, 0.0114], ["N", "1a", 0.2513, 0.0718, 0.5507], ["N", "1a", 0.3071, 0.8094, 0.3191], ["N", "1a", 0.4964, 0.303, 0.0142], ["N", "1a", 0.5145, 0.5245, 0.8152], ["N", "1a", 0.528, 0.5654, 0.3303], ["N", "1a", 0.7394, 0.7598, 0.7379], ["N", "1a", 0.7636, 0.3014, 0.8239], ["N", "1a", 0.7889, 0.7995, 0.2727], ["N", "1a", 0.7944, 0.0447, 0.0563], ["N", "1a", 0.9824, 0.4986, 0.2432], ["N", "1a", 0.984, 0.7709, 0.0531]], "relaxed_in": "r²SCAN", "starting_structure": "a calculated one from the Materials Project"}, "values": {"formation_energy_with_its_atom_put_in_its_element_eV": 6.29, "the_same_with_no_atom_moved_eV": 6.41, "element_as": "O₂ molecules", "change_of_net_moment_muB": 0.0}, "ground_state": {"method": "r²SCAN", "program": "dft", "energy_above_hull_meV_per_atom": 0, "magnetic_order": "none"}, "notes_on_the_results": {"notes": ["Of the sites that DFT relaxed, the cheapest is O8.", "Relaxing moves the nearest atoms: 4 Zr by 0.04 Å outwards on average.", "The crystal's gap in r²SCAN is 2.09 eV, and the vacancy leaves 2.0 electrons in it, about 1.5 eV above the valence band.", "A learned potential (PET-OMat) gave DFT its first guesses, and found no other low minimum by pushing the atoms around this vacancy. Also relaxed: O6, 0.03 eV higher (its largest move is N's 0.07 Å and its highest filled level lies about 1.5 eV above the valence band); O4, 0.06 eV higher (its largest move is N's 0.07 Å and its highest filled level lies about 1.5 eV above the valence band); O1, 0.11 eV higher (its largest move is N's 0.07 Å and its highest filled level lies about 1.5 eV above the valence band); O5, 0.12 eV higher; O7, 0.12 eV higher; O3, 0.13 eV higher; O2, 0.13 eV higher."]}, "run_times": {"this_property": ["The learned potential PET-OMat, relaxations of a supercell with a vacancy (79 atoms, 8 defect positions): 1.7 min on 16 vCPUs (AMD EPYC).", "r²SCAN relaxation in a fixed cell, 9 runs (8 k-points): from 26 s to 38 s (both of those: 79 atoms, 6 steps) on 16 vCPUs (AMD EPYC), summing to 4.9 min.", "r²SCAN single point, 34 runs: from 11 s (40 atoms, 16 k-points) to 94 s (79 atoms, 8 k-points, spin-polarised) on 16 vCPUs (AMD EPYC), summing to 26 min.", "Together these used 8.8 vCPU-hours.", "Its runs, timed or not, include those on the perfect crystal, but not any shared ones behind its element's energy."]}}